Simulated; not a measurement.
{"title": "Diffusion of La through Au, by vacancies", "series": ["Guests in Au, on the host's site", "La in elemental metals, on the host's site"], "method": "Plane-wave PAW DFT in our DFT code, in a neutral periodic cell of the ideal crystal, of fixed size, at 0 K, with no zero-point energy or spin–orbit coupling. The learned potential PET-MAD-S 1.6 proposed starting structures, and gives none of the values. r²SCAN relaxed them with quicker settings: a 2×2×2 k-mesh, a smearing of 0.2 eV, coarser grids, larger cores for a host's late metals, and plane waves that fade out around 390 eV. r²SCAN's energies are single points at those structures, on a 6×6×6 mesh (interpolated from a coarser one) with that cutoff at 450 eV and a search for lower electronic and magnetic states, and are extrapolated from a smearing of 0.1 eV to none. PBEsol, RPBE and optB86b-vdW gave single points on the coarse mesh, with spin only where r²SCAN has moments and with those structures stretched to each one's own lattice, and take r²SCAN's correction for the mesh.", "search": "The potential found 3 forms and tried 21 paths between them. r²SCAN then made 4 relaxations, screened the saddles that could matter by single points, and made 2 climbing-image elastic bands, from bent starts. No saddle's vibrations were calculated. The search allows one vacancy, within 5.3 Å of the guest, and at most one host atom on a wrong site, so it leaves out clusters of vacancies. This is diffusion through the perfect lattice, while in a real film grain boundaries are often much faster.", "definitions": "The migration barrier is the highest saddle of the lowest path found on which the guest can travel without end, over the defect's lowest form. The pair has to travel as a whole, so the vacancy must also get round the guest, or leave it and come back. A binding energy is positive where the two attract. The activation energies are the highest saddle over the lone guest on its site, with and without the cost of making the vacancy, and hold at low temperature while few guests are paired. But where a vacancy costs less than the binding energy, most guests on these sites are paired in equilibrium, so the one with equilibrium vacancies counts from the pair, and equals the migration barrier. Clusters aren't allowed for. A guest that prefers another sort of site has to pay that difference too. A removed host atom joins the host. A relaxation volume is by how much the defect would swell a free crystal, and directions are on the conventional cell's three axes.", "known_errors": "Against measurements, the main method's activation energies were 7% off on average (0.23 eV, and at worst 32% too low, for Pt in Pt) for self-diffusion in 9 metals, and 6% off on average (0.22 eV, and at worst 17% too high, for Al in Zr) for 14 solutes in Ni, W, Ti and Zr. Differences between guests in one host were off by 0.28 eV, which is 74% of their mean size, and 10 of the 11 over 0.3 eV had the right sign. That misses our mark for the differences. The barrier wasn't checked apart from the other terms. In tests, a final mesh 1.6 times as dense moved 9 barriers by 0.01 eV on average (0.4% of their size, and 0.03 eV at most), and 21 vacancies' formation energies by 0.03 eV on average (1.4% of their size, and 0.13 eV at most). Cells of twice the size moved 14 barriers by 0.09 eV on average (3.0% of their size, and 0.39 eV at most), and 12 vacancies' formation energies by 0.07 eV on average (2.3% of their size, and 0.29 eV at most). VASP in our DFT code's place moved 7 barriers by 0.01 eV on average (0.3% of their size, and 0.02 eV at most), and 4 vacancies' formation energies by 0.01 eV on average (0.3% of their size, and 0.02 eV at most). The search can miss a lower path or form. Of 53 routes that a test searched again, twice as hard and with other potentials, 4 ended with a saddle or a resting form over 0.1 eV lower, and 2 with one that much higher, by up to 23% of the barrier. Binding energies are less sure in proportion. The denser mesh moved 7 of them by 0.03 eV on average (9% of their size, and 0.06 eV at most), and the larger cells moved 10 by 0.04 eV (10%, and 0.14 eV at most).", "host": {"name": "Au", "structure": "face-centred cubic", "space_group": "Fm-3m (225)", "r²SCAN lattice constants, Å": [4.125, 4.125, 4.125], "r²SCAN bulk modulus, GPa": 154, "supercell": "108 sites, at least 12.37 Å from their images"}, "values": {"migration barrier, eV": {"r²SCAN": 0.38, "PBEsol": 0.49, "RPBE": 0.31, "optB86b-vdW": 0.4}, "vacancy's formation energy, eV": {"r²SCAN": 0.43, "PBEsol": 0.66, "RPBE": 0.29, "optB86b-vdW": 0.61}, "activation energy with equilibrium vacancies, eV": {"r²SCAN": 0.41, "PBEsol": 0.76, "RPBE": 0.31, "optB86b-vdW": 0.67}, "binding energy of the lowest pair, eV": {"r²SCAN": 0.4, "PBEsol": 0.39, "RPBE": 0.29, "optB86b-vdW": 0.34}, "activation energy at a fixed concentration of vacancies, eV": {"r²SCAN": -0.02, "PBEsol": 0.1, "RPBE": 0.02, "optB86b-vdW": 0.06}, "r²SCAN binding energy of a pair 5.05 Å apart, partly with the quicker settings, eV": 0.11, "the path's highest hop that moves the guest": {"in which": "the guest moves 1.81 Å", "its top over the lowest pair, eV": {"r²SCAN": 0.14, "PBEsol": 0.18, "RPBE": 0.17, "optB86b-vdW": 0.19}}, "directions": "That barrier is for travel in all three dimensions.", "agreement": "r²SCAN, PBEsol, RPBE and optB86b-vdW put the migration barrier from 0.31 to 0.49 eV, a spread of 47% of r²SCAN's value."}, "rates": {"about": "Each is log₁₀ of a rate in s⁻¹, as ν exp(−E/kT) with that functional's energy. ν is 1.1 THz, the frequency in a sine-shaped well of the limiting hop's r²SCAN height, length and mass. That leaves out the entropy and the number of equivalent hops, which can add two or more decades, and an error of 0.1 eV is 0.75 decades at 400 °C.", "one pair's passages over the highest saddle": {"100 °C": {"r²SCAN": 6.9, "PBEsol": 5.4, "RPBE": 7.9, "optB86b-vdW": 6.6}, "400 °C": {"r²SCAN": 9.2, "PBEsol": 8.3, "RPBE": 9.7, "optB86b-vdW": 9.0}, "800 °C": {"r²SCAN": 10.2, "PBEsol": 9.7, "RPBE": 10.6, "optB86b-vdW": 10.1}}, "one guest atom's, with equilibrium vacancies": {"100 °C": {"r²SCAN": 6.5, "PBEsol": 1.7, "RPBE": 7.9, "optB86b-vdW": 3.0}, "400 °C": {"r²SCAN": 9.0, "PBEsol": 6.3, "RPBE": 9.7, "optB86b-vdW": 7.0}, "800 °C": {"r²SCAN": 10.1, "PBEsol": 8.4, "RPBE": 10.6, "optB86b-vdW": 8.9}}}, "the lowest form, in r²SCAN": {"form": "The guest is on a site of Au, 0.55 Å from its centre. Empty site: Au (2.4 Å from the guest).", "guest's nearest atoms' distances, Å": {"Au": [2.95, 2.95, 2.95, 2.95, 3.08, 3.08, 3.2, 3.2, 3.2, 3.2, 3.32, 3.57, 3.57]}, "guest's Bader charge, e": 1.71, "guest's Bader volume, Å³": 19.3, "guest's moment, μB": 0.0, "relaxation volume, Å³": 9.6, "atoms around the guest (x y z from it, Å)": "Au -1.80 0.45 2.30; Au 0.45 -1.80 -2.30; Au 0.45 -1.80 2.30; Au -1.80 0.45 -2.30; Au -1.73 2.54 0.00; Au 2.54 -1.73 0.00; Au 0.33 2.43 2.06; Au 0.33 2.43 -2.06; Au 2.43 0.33 2.06; Au 2.43 0.33 -2.06; Au 2.35 2.35 0.00"}, "the highest saddle, in r²SCAN": {"on a hop in which": "an atom of Au moves 2.65 Å", "that atom's nearest atoms' distances, Å": {"Au": [2.71, 2.73, 2.73, 2.73, 3.02, 3.02, 3.23, 3.42, 3.42, 3.51], "La": [3.12]}, "guest's nearest atoms' distances, Å": {"Au": [2.98, 2.98, 3.01, 3.03, 3.05, 3.06, 3.1, 3.11, 3.11, 3.12, 3.12, 3.17, 3.77]}, "guest's Bader charge, e": 1.67, "guest's Bader volume, Å³": 18.2, "guest's moment, μB": 0.0, "relaxation volume, Å³": 12.0, "atoms around the guest (x y z from it, Å)": "Au 0.27 -1.96 2.23; Au -1.96 0.25 2.24; Au -1.98 0.20 -2.25; Au 0.34 -1.99 -2.26; Au -1.93 2.35 -0.02; Au 2.38 -1.92 0.00; Au 2.29 0.19 2.09; Au 0.15 2.29 -2.09; Au 0.16 2.31 2.08; Au -1.87 -2.39 -0.70; Au 2.30 0.20 -2.09; Au 2.22 2.26 0.00"}, "path": {"about": "Energies here are r²SCAN's with the quicker settings, over form A, which is the lowest with the final ones. These hops can be repeated without end, and each round advances the guest by 1.46 Å along [0 1 1] on average.", "forms": {"A": {"energy, eV": 0.0, "form": "The guest is on a site of Au, 0.55 Å from its centre. Empty site: Au (2.4 Å from the guest)."}, "B": {"energy, eV": 0.29, "form": "The guest is on a site of Au, 0.05 Å from its centre. Empty site: Au (5.0 Å from the guest)."}}, "hops": [{"from": "A", "to": "B", "in which": "an atom of Au moves 2.65 Å", "top, eV": 0.33}, {"from": "B", "to": "A", "in which": "an atom of Au moves 2.65 Å", "top, eV": 0.33}, {"from": "A", "to": "A", "in which": "the guest moves 1.81 Å", "top, eV": 0.16}]}, "run_times": ["r²SCAN relaxation of the perfect supercell, in our DFT code (108 atoms): 112 s on 16 vCPUs (AMD EPYC).", "r²SCAN single points at the full cutoff, on the fine mesh with a search for lower electronic states, and on the coarse mesh, in our DFT code, 6 runs (107 to 108 atoms): 39 to 53 s each on one H100.", "single points in PBEsol, RPBE, optB86b-vdW, in our DFT code, 4 runs (107 to 108 atoms): 10 to 22 s each on one H100.", "relaxations of a reference crystal or molecule in each functional, in our DFT code, 4 runs (1 to 4 atoms): 12 to 47 s each on 8 vCPUs (AMD EPYC, Intel Xeon).", "a search for forms and paths with the learned potential PET-MAD-S 1.6, which only proposes structures (107 atoms): 380 s on 8 vCPUs (AMD EPYC).", "a stretch of the search for the lowest path, which is many r²SCAN relaxations and elastic bands, in our DFT code (107 atoms): 49 s on one H100.", "a search for single sites' forms with the learned potential PET-MAD-S 1.6, which only proposes structures, 2 runs (107 to 108 atoms): 84 to 205 s each on 4 vCPUs (AMD EPYC, Intel Xeon).", "r²SCAN relaxations of one site, in our DFT code, 2 runs (107 to 108 atoms): 84 to 131 s each on 8 vCPUs (AMD EPYC, AMD EPYC 9755)."]}